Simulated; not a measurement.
{"material": "amorphous Ti₀.₉Zr₀.₁O₂ on Si", "family": "amorphous insulators on silicon, germanium and other cubic channels", "design": {"channel": "Si", "host": "Ti", "guest": "Zr", "share": 0.1, "nitrogen": 0}, "what": "one periodic stack of amorphous Ti₀.₉Zr₀.₁O₂ and Si(001), with two interfaces", "formula": "Ti35Zr4O94Si88", "method": "A stack is periodic, with two abrupt interfaces on Si(001), and has no native oxide, interlayer, hydrogen or fixed charge. The insulator has just enough extra anions to take the electrons of the faces' cut bonds. The insulator was melted and quenched between the faces by the learned potential PET-MAD, with every mass set to 25 u, under restraints that keep the channel whole, its back bonds free of anions, the anions apart and the film unpolarised. Then r²SCAN relaxed it for up to about eight steps at one k-point, with the channel's inner planes held, and lined up the two sides by the potentials at their atoms. The insulator's edges are medians over 6 cells of the glass alone, which PET-MAD quenched and r²SCAN relaxed. They are from PBE0 with 1/ε∞ of exact exchange, in one snapshot of PET-MAD's zero-point and 300 K vibrations. The channel's edges are HSE06's at r²SCAN's lattice, with the valence edge raised as spin–orbit coupling raises r²SCAN's. The code is our DFT code, but for the channel's lattice and spin–orbit shift and the glass's ε∞, which are VASP's.", "check_against_measurements": {"summary": "This method failed its check, against internal photoemission from one group on 12 channels and photoemission from seven groups on silicon. Between channels, a change in the insulator's conduction edge over the channel's valence edge was 0.68 eV off (root mean square), where 0.5 was allowed and predicting no change gives 0.70. A change of insulator was 0.69 eV off for electrons, against 0.64, and 0.87 for holes, against 0.92. Without silica, both were about twice as far off as predicting no change. Against internal photoemission, the conduction edges of insulators other than silica lay 0.5 eV too low on silicon, on average, and 0.5 eV too high on germanium. Barriers for holes were 0.7 eV too high on average, and Al₂O₃'s and HfO₂'s on silicon 0.9 to 2.3 eV too high. Nine of the alloy channels weren't compared, SiGe among them. The channel's gap, which the barrier for electrons subtracts, is unchecked, as are the density, the permittivity and the bonds.", "properties": {}}, "caveats": ["The potential feels no long-range field, and it sets where the ions near the interface end up, and so the interface's dipole. Melting eight pairs again in r²SCAN moved their mean barriers by up to 0.7 eV, and the standard errors leave that out.", "A stack has a gap if r²SCAN gives it over 0.3 eV at its one k-point. The others are averaged in, and the mean is unsound if they are the majority.", "By our own rule, a cell is partly crystallised if its cations' strongest Bragg peak is over half a perfect crystal's. Glassy ones have 0.15 to 0.4 of it, and some lie between.", "The hybrid's gaps of these glasses can miss those of real films by about 2 eV either way. Silica's is 9.9 eV against a measured 8.9 (Afanas'ev and Stesmans, 2000)."], "against_photoemission": "This very pair wasn't compared. In the check's TiO₂ on Si, the barrier for holes is 1.13 eV above one group's measured value. This design may miss by another amount.", "this_stack": {"electron_barrier_ev": null, "hole_barrier_ev": null, "r2scan_gap_at_one_k_point_ev": 0.125}, "mean_of_all_stacks": {"electron_barrier_ev": null, "hole_barrier_ev": null, "percent_with_a_gap": 40.0}, "partly_crystallised": false, "strongest_bragg_peak_of_the_cations": 0.397, "mean_atom_of_the_channel_faces": {"bonds_to_insulator_anions": 2.062, "bonds_to_insulator_cations": 0.062, "bonds_along_the_face": 0.0, "share_with_under_four_bonds": 0.0}, "largest_force_left_ev_angstrom": 0.181, "quench_ps": 14.1, "structure_from_learned_potential": {"lattice_angstrom": [[10.88, 0.0, 0.0], [0.0, 10.88, 0.0], [0.0, 0.0, 30.655]], "sites_fractional": [["Si", 0.0156, 0.0131, 0.4487], ["Si", 0.2291, 0.2196, 0.4521], ["Si", 0.0165, 0.5097, 0.4459], ["Si", 0.2228, 0.7162, 0.4406], ["Si", 0.5223, 0.0174, 0.4418], ["Si", 0.7208, 0.23, 0.4397], ["Si", 0.5156, 0.5097, 0.4428], ["Si", 0.714, 0.7249, 0.4438], ["Si", 0.1278, 0.3664, 0.4037], ["Si", 0.3696, 0.1223, 0.4021], ["Si", 0.12, 0.8721, 0.4014], ["Si", 0.3719, 0.616, 0.3986], ["Si", 0.6191, 0.3726, 0.396], ["Si", 0.8741, 0.1192, 0.4018], ["Si", 0.6214, 0.8708, 0.3977], ["Si", 0.8698, 0.6197, 0.4028], ["Si", 0.9988, 0.2478, 0.3571], ["Si", 0.2476, 0.9964, 0.3564], ["Si", 0.9937, 0.7479, 0.3567], ["Si", 0.2465, 0.4916, 0.3556], ["Si", 0.4914, 0.2463, 0.3548], ["Si", 0.751, 0.9969, 0.3553], ["Si", 0.494, 0.7469, 0.3546], ["Si", 0.7499, 0.4983, 0.355], ["Si", 0.125, 0.125, 0.3105], ["Si", 0.375, 0.375, 0.3105], ["Si", 0.125, 0.625, 0.3105], ["Si", 0.375, 0.875, 0.3105], ["Si", 0.625, 0.125, 0.3105], ["Si", 0.875, 0.375, 0.3105], ["Si", 0.625, 0.625, 0.3105], ["Si", 0.875, 0.875, 0.3105], ["Si", 0.0, 0.0, 0.2662], ["Si", 0.25, 0.25, 0.2662], ["Si", 0.0, 0.5, 0.2662], ["Si", 0.25, 0.75, 0.2662], ["Si", 0.5, 0.0, 0.2662], ["Si", 0.75, 0.25, 0.2662], ["Si", 0.5, 0.5, 0.2662], ["Si", 0.75, 0.75, 0.2662], ["Si", 0.125, 0.375, 0.2218], ["Si", 0.375, 0.125, 0.2218], ["Si", 0.125, 0.875, 0.2218], ["Si", 0.375, 0.625, 0.2218], ["Si", 0.625, 0.375, 0.2218], ["Si", 0.875, 0.125, 0.2218], ["Si", 0.625, 0.875, 0.2218], ["Si", 0.875, 0.625, 0.2218], ["Si", 0.0, 0.25, 0.1775], ["Si", 0.25, 0.0, 0.1775], ["Si", 0.0, 0.75, 0.1775], ["Si", 0.25, 0.5, 0.1775], ["Si", 0.5, 0.25, 0.1775], ["Si", 0.75, 0.0, 0.1775], ["Si", 0.5, 0.75, 0.1775], ["Si", 0.75, 0.5, 0.1775], ["Si", 0.125, 0.125, 0.1331], ["Si", 0.375, 0.375, 0.1331], ["Si", 0.125, 0.625, 0.1331], ["Si", 0.375, 0.875, 0.1331], ["Si", 0.625, 0.125, 0.1331], ["Si", 0.875, 0.375, 0.1331], ["Si", 0.625, 0.625, 0.1331], ["Si", 0.875, 0.875, 0.1331], ["Si", 0.0037, 0.9994, 0.0868], ["Si", 0.2501, 0.2515, 0.0849], ["Si", 0.0042, 0.4986, 0.0887], ["Si", 0.2515, 0.7484, 0.0863], ["Si", 0.4999, 0.0016, 0.0893], ["Si", 0.7487, 0.2473, 0.0873], ["Si", 0.5001, 0.4976, 0.0852], ["Si", 0.7534, 0.7436, 0.0904], ["Si", 0.1287, 0.3869, 0.0394], ["Si", 0.3762, 0.1178, 0.0413], ["Si", 0.1165, 0.864, 0.0407], ["Si", 0.3804, 0.627, 0.0384], ["Si", 0.6222, 0.3645, 0.0402], ["Si", 0.8786, 0.1273, 0.0425], ["Si", 0.6308, 0.8733, 0.0497], ["Si", 0.8774, 0.6207, 0.0455], ["Si", 0.9773, 0.2803, 0.9986], ["Si", 0.2699, 0.9657, 0.0003], ["Si", 0.9826, 0.7399, 0.9926], ["Si", 0.2225, 0.5448, 0.992], ["Si", 0.4821, 0.2525, 0.9923], ["Si", 0.7755, 0.9685, 0.0044], ["Si", 0.4998, 0.7778, 0.9989], ["Si", 0.7685, 0.4801, 0.0014], ["O", 0.1172, 0.6181, 0.4555], ["O", 0.8777, 0.8675, 0.9901], ["O", 0.8682, 0.2635, 0.5621], ["Ti", 0.3797, 0.6059, 0.7168], ["O", 0.8305, 0.0485, 0.81], ["O", 0.3002, 0.1083, 0.769], ["O", 0.7956, 0.6893, 0.652], ["O", 0.3817, 0.2115, 0.5753], ["Ti", 0.6078, 0.9261, 0.9196], ["O", 0.4041, 0.8175, 0.5678], ["O", 0.0591, 0.4419, 0.7505], ["O", 0.4692, 0.9517, 0.6604], ["Ti", 0.5697, 0.9043, 0.7084], ["O", 0.2916, 0.4408, 0.7049], ["Ti", 0.7443, 0.0993, 0.6197], ["O", 0.7529, 0.8002, 0.4883], ["O", 0.287, 0.3423, 0.7941], ["O", 0.2825, 0.5193, 0.9401], ["O", 0.275, 0.0461, 0.6124], ["O", 0.9366, 0.8436, 0.8395], ["O", 0.6415, 0.1788, 0.8034], ["O", 0.511, 0.7297, 0.6922], ["O", 0.2207, 0.8083, 0.6315], ["O", 0.484, 0.2674, 0.7468], ["O", 0.6653, 0.0562, 0.8786], ["Ti", 0.2863, 0.623, 0.8904], ["O", 0.8697, 0.3785, 0.9832], ["Ti", 0.8387, 0.9654, 0.8618], ["O", 0.2087, 0.0497, 0.8623], ["O", 0.3408, 0.4582, 0.5688], ["O", 0.7802, 0.9747, 0.573], ["Ti", 0.2702, 0.9163, 0.7496], ["O", 0.9344, 0.214, 0.7448], ["O", 0.6815, 0.0087, 0.9644], ["O", 0.4596, 0.436, 0.484], ["O", 0.1602, 0.3958, 0.6352], ["O", 0.7706, 0.2592, 0.6364], ["O", 0.7102, 0.5569, 0.9608], ["Ti", 0.8078, 0.5762, 0.5958], ["Ti", 0.351, 0.8826, 0.5182], ["O", 0.4665, 0.3518, 0.64], ["Ti", 0.4164, 0.4852, 0.8262], ["O", 0.1476, 0.2332, 0.7124], ["O", 0.7315, 0.9626, 0.6572], ["Ti", 0.8711, 0.8452, 0.7094], ["O", 0.3627, 0.1757, 0.684], ["O", 0.7354, 0.8373, 0.8934], ["O", 0.9212, 0.694, 0.9437], ["Ti", 0.8417, 0.3891, 0.5252], ["O", 0.7223, 0.3084, 0.873], ["Ti", 0.6183, 0.3428, 0.6162], ["O", 0.7067, 0.791, 0.7205], ["O", 0.5792, 0.7724, 0.9525], ["Ti", 0.1302, 0.7938, 0.6775], ["O", 0.6391, 0.0495, 0.7357], ["Ti", 0.785, 0.1256, 0.7617], ["O", 0.6793, 0.5015, 0.6331], ["O", 0.0399, 0.2269, 0.955], ["Zr", 0.4084, 0.7857, 0.6307], ["Ti", 0.887, 0.3845, 0.7377], ["O", 0.6236, 0.1228, 0.4552], ["O", 0.6052, 0.7784, 0.6097], ["Ti", 0.3263, 0.446, 0.628], ["O", 0.4344, 0.616, 0.8646], ["Ti", 0.5966, 0.2022, 0.8631], ["O", 0.9349, 0.4782, 0.5938], ["Ti", 0.0388, 0.7654, 0.8029], ["O", 0.9593, 0.9506, 0.4935], ["Ti", 0.7518, 0.8304, 0.6166], ["O", 0.1137, 0.1233, 0.4598], ["O", 0.9921, 0.3725, 0.8768], ["Ti", 0.5017, 0.1142, 0.7742], ["Ti", 0.6709, 0.6193, 0.6893], ["O", 0.4417, 0.1426, 0.8334], ["Ti", 0.6034, 0.4014, 0.7478], ["O", 0.2863, 0.7627, 0.485], ["O", 0.9686, 0.453, 0.4915], ["O", 0.4649, 0.3668, 0.8704], ["O", 0.7487, 0.5215, 0.5444], ["O", 0.9741, 0.1352, 0.6526], ["O", 0.2525, 0.2598, 0.8951], ["Ti", 0.3707, 0.3439, 0.9213], ["O", 0.753, 0.5194, 0.7271], ["O", 0.4472, 0.9451, 0.8997], ["Ti", 0.4105, 0.1159, 0.633], ["O", 0.9721, 0.8472, 0.6619], ["O", 0.9421, 0.0584, 0.8916], ["Ti", 0.2695, 0.181, 0.824], ["O", 0.2413, 0.5028, 0.8519], ["O", 0.5877, 0.1373, 0.6142], ["O", 0.1028, 0.2305, 0.8253], ["O", 0.1465, 0.9669, 0.7108], ["O", 0.1888, 0.8542, 0.7939], ["O", 0.7639, 0.3078, 0.4816], ["Zr", 0.0678, 0.1918, 0.8928], ["Ti", 0.2824, 0.9415, 0.9003], ["Zr", 0.0961, 0.425, 0.8155], ["O", 0.8864, 0.0049, 0.7273], ["O", 0.3684, 0.3496, 0.9835], ["O", 0.1064, 0.6216, 0.6821], ["O", 0.234, 0.9956, 0.5258], ["Ti", 0.1107, 0.4624, 0.6912], ["O", 0.452, 0.9369, 0.7528], ["Ti", 0.419, 0.3495, 0.5347], ["O", 0.5773, 0.3463, 0.5597], ["Zr", 0.9808, 0.2992, 0.6152], ["O", 0.2224, 0.0068, 0.9513], ["O", 0.9509, 0.3959, 0.6805], ["O", 0.8831, 0.4135, 0.8019], ["Ti", 0.2348, 0.1328, 0.561], ["O", 0.3621, 0.6015, 0.6451], ["O", 0.2337, 0.7807, 0.8921], ["O", 0.851, 0.7471, 0.5705], ["O", 0.2877, 0.2505, 0.5002], ["Ti", 0.7704, 0.6753, 0.9226], ["O", 0.1155, 0.6468, 0.9825], ["O", 0.5716, 0.4571, 0.8006], ["Ti", 0.8458, 0.873, 0.5289], ["O", 0.2841, 0.7694, 0.716], ["O", 0.6138, 0.6185, 0.457], ["O", 0.0528, 0.6114, 0.8193], ["Ti", 0.8368, 0.4222, 0.8591], ["O", 0.5033, 0.2272, 0.9385], ["O", 0.5309, 0.5102, 0.7085], ["Ti", 0.3006, 0.2714, 0.7292], ["O", 0.7911, 0.5762, 0.8762], ["O", 0.1014, 0.2155, 0.5752], ["O", 0.3829, 0.8698, 0.9873], ["O", 0.3739, 0.5829, 0.7729], ["O", 0.7335, 0.2929, 0.7383], ["O", 0.4737, 0.9552, 0.4863], ["Ti", 0.0287, 0.1069, 0.7058], ["O", 0.9727, 0.7675, 0.7466]]}, "structure_after_r2scan": {"lattice_angstrom": [[10.88, 0.0, 0.0], [0.0, 10.88, 0.0], [0.0, 0.0, 30.655]], "sites_fractional": [["Si", 0.0185, 0.0162, 0.4478], ["Si", 0.2289, 0.2217, 0.4535], ["Si", 0.0188, 0.5284, 0.44], ["Si", 0.2282, 0.7244, 0.4379], ["Si", 0.5209, 0.0189, 0.4459], ["Si", 0.725, 0.2274, 0.4429], ["Si", 0.5174, 0.5146, 0.4431], ["Si", 0.7141, 0.7285, 0.444], ["Si", 0.1284, 0.3706, 0.4047], ["Si", 0.3716, 0.125, 0.4043], ["Si", 0.1222, 0.8775, 0.4002], ["Si", 0.3752, 0.6185, 0.3978], ["Si", 0.624, 0.3733, 0.3991], ["Si", 0.8744, 0.1206, 0.4022], ["Si", 0.618, 0.8746, 0.3996], ["Si", 0.869, 0.6309, 0.3998], ["Si", 0.0004, 0.2491, 0.3574], ["Si", 0.251, 0.001, 0.3563], ["Si", 0.9968, 0.7532, 0.3551], ["Si", 0.2483, 0.4926, 0.3555], ["Si", 0.4948, 0.2487, 0.3561], ["Si", 0.7504, 0.9972, 0.3559], ["Si", 0.4968, 0.749, 0.3545], ["Si", 0.75, 0.4991, 0.3551], ["Si", 0.125, 0.125, 0.3105], ["Si", 0.375, 0.375, 0.3105], ["Si", 0.125, 0.625, 0.3105], ["Si", 0.375, 0.875, 0.3105], ["Si", 0.625, 0.125, 0.3105], ["Si", 0.875, 0.375, 0.3105], ["Si", 0.625, 0.625, 0.3105], ["Si", 0.875, 0.875, 0.3105], ["Si", 0.0, 0.0, 0.2662], ["Si", 0.25, 0.25, 0.2662], ["Si", 0.0, 0.5, 0.2662], ["Si", 0.25, 0.75, 0.2662], ["Si", 0.5, 0.0, 0.2662], ["Si", 0.75, 0.25, 0.2662], ["Si", 0.5, 0.5, 0.2662], ["Si", 0.75, 0.75, 0.2662], ["Si", 0.125, 0.375, 0.2218], ["Si", 0.375, 0.125, 0.2218], ["Si", 0.125, 0.875, 0.2218], ["Si", 0.375, 0.625, 0.2218], ["Si", 0.625, 0.375, 0.2218], ["Si", 0.875, 0.125, 0.2218], ["Si", 0.625, 0.875, 0.2218], ["Si", 0.875, 0.625, 0.2218], ["Si", 0.0, 0.25, 0.1775], ["Si", 0.25, 0.0, 0.1775], ["Si", 0.0, 0.75, 0.1775], ["Si", 0.25, 0.5, 0.1775], ["Si", 0.5, 0.25, 0.1775], ["Si", 0.75, 0.0, 0.1775], ["Si", 0.5, 0.75, 0.1775], ["Si", 0.75, 0.5, 0.1775], ["Si", 0.125, 0.125, 0.1331], ["Si", 0.375, 0.375, 0.1331], ["Si", 0.125, 0.625, 0.1331], ["Si", 0.375, 0.875, 0.1331], ["Si", 0.625, 0.125, 0.1331], ["Si", 0.875, 0.375, 0.1331], ["Si", 0.625, 0.625, 0.1331], ["Si", 0.875, 0.875, 0.1331], ["Si", 0.0012, 0.002, 0.0875], ["Si", 0.2516, 0.2533, 0.0851], ["Si", 0.0049, 0.4987, 0.0892], ["Si", 0.2499, 0.7506, 0.0869], ["Si", 0.499, 0.0034, 0.0899], ["Si", 0.7478, 0.2491, 0.0872], ["Si", 0.5002, 0.4969, 0.0856], ["Si", 0.7528, 0.7443, 0.0909], ["Si", 0.1309, 0.3884, 0.0397], ["Si", 0.3799, 0.1227, 0.0411], ["Si", 0.1155, 0.8698, 0.0418], ["Si", 0.3811, 0.629, 0.0405], ["Si", 0.6243, 0.3692, 0.0391], ["Si", 0.8777, 0.1298, 0.0425], ["Si", 0.629, 0.8747, 0.0511], ["Si", 0.8799, 0.6242, 0.0468], ["Si", 0.9774, 0.2851, 0.0004], ["Si", 0.267, 0.9745, 0.0028], ["Si", 0.9867, 0.7438, 0.9952], ["Si", 0.2253, 0.5494, 0.9951], ["Si", 0.4882, 0.2546, 0.9912], ["Si", 0.7737, 0.9688, 0.0066], ["Si", 0.4923, 0.784, 0.0021], ["Si", 0.7728, 0.4876, 0.0028], ["O", 0.1229, 0.6284, 0.4549], ["O", 0.8724, 0.8661, 0.9908], ["O", 0.973, 0.3187, 0.5521], ["Ti", 0.3688, 0.6248, 0.7163], ["O", 0.8295, 0.0619, 0.8131], ["O", 0.2977, 0.1314, 0.7692], ["O", 0.788, 0.7144, 0.6543], ["O", 0.3928, 0.2196, 0.5784], ["Ti", 0.6045, 0.9265, 0.9231], ["O", 0.3885, 0.7741, 0.5659], ["O", 0.0632, 0.4467, 0.7533], ["O", 0.4872, 0.9706, 0.6675], ["Ti", 0.5572, 0.9077, 0.716], ["O", 0.2969, 0.4393, 0.7057], ["Ti", 0.7806, 0.1132, 0.6219], ["O", 0.7558, 0.8054, 0.4886], ["O", 0.2877, 0.3667, 0.8039], ["O", 0.2891, 0.5298, 0.9428], ["O", 0.3686, 0.0045, 0.598], ["O", 0.928, 0.8504, 0.8414], ["O", 0.6386, 0.1918, 0.8058], ["O", 0.5004, 0.7445, 0.6949], ["O", 0.2227, 0.8336, 0.6387], ["O", 0.479, 0.2732, 0.7449], ["O", 0.666, 0.0635, 0.8808], ["Ti", 0.2904, 0.6428, 0.894], ["O", 0.8722, 0.385, 0.9843], ["Ti", 0.8348, 0.9758, 0.8646], ["O", 0.2083, 0.0696, 0.8656], ["O", 0.3395, 0.4655, 0.5692], ["O", 0.792, 0.9974, 0.5747], ["Ti", 0.2614, 0.9363, 0.7552], ["O", 0.9317, 0.2218, 0.7473], ["O", 0.6768, 0.0111, 0.967], ["O", 0.4542, 0.4427, 0.4843], ["O", 0.1688, 0.4085, 0.637], ["O", 0.8007, 0.285, 0.6121], ["O", 0.721, 0.5717, 0.9622], ["Ti", 0.823, 0.5904, 0.6016], ["Ti", 0.3523, 0.8776, 0.5217], ["O", 0.4817, 0.3742, 0.6402], ["Ti", 0.408, 0.5026, 0.8272], ["O", 0.1409, 0.2402, 0.7092], ["O", 0.754, 0.976, 0.658], ["Ti", 0.864, 0.8556, 0.7089], ["O", 0.354, 0.1812, 0.6746], ["O", 0.7373, 0.8437, 0.8972], ["O", 0.9361, 0.7015, 0.9438], ["Ti", 0.8598, 0.3989, 0.5213], ["O", 0.7177, 0.3158, 0.8757], ["Ti", 0.6326, 0.3607, 0.6126], ["O", 0.7017, 0.7982, 0.7237], ["O", 0.5655, 0.7805, 0.9544], ["Ti", 0.1319, 0.8075, 0.6833], ["O", 0.6375, 0.0535, 0.7409], ["Ti", 0.7786, 0.1359, 0.7652], ["O", 0.6886, 0.5167, 0.6378], ["O", 0.0383, 0.2316, 0.956], ["Zr", 0.4082, 0.8141, 0.6269], ["Ti", 0.8863, 0.3945, 0.7396], ["O", 0.6251, 0.1227, 0.4587], ["O", 0.5994, 0.8155, 0.6083], ["Ti", 0.3375, 0.4611, 0.6289], ["O", 0.4318, 0.6385, 0.8643], ["Ti", 0.5914, 0.208, 0.8708], ["O", 0.9564, 0.5126, 0.6102], ["Ti", 0.0298, 0.7788, 0.8037], ["O", 0.9623, 0.9538, 0.4934], ["Ti", 0.7511, 0.849, 0.6166], ["O", 0.1145, 0.1256, 0.4621], ["O", 0.9899, 0.3814, 0.8784], ["Ti", 0.5015, 0.1276, 0.7779], ["Ti", 0.6676, 0.6294, 0.6924], ["O", 0.4397, 0.1592, 0.8363], ["Ti", 0.5957, 0.4094, 0.7476], ["O", 0.2961, 0.7754, 0.4811], ["O", 0.9509, 0.4877, 0.4848], ["O", 0.4596, 0.3951, 0.8735], ["O", 0.7695, 0.5114, 0.5532], ["O", 0.9461, 0.1472, 0.6529], ["O", 0.2474, 0.281, 0.8956], ["Ti", 0.3669, 0.362, 0.9225], ["O", 0.7537, 0.5304, 0.7284], ["O", 0.4457, 0.9609, 0.9025], ["Ti", 0.4461, 0.1236, 0.6288], ["O", 0.9772, 0.8541, 0.6646], ["O", 0.9409, 0.0647, 0.8938], ["Ti", 0.2665, 0.2049, 0.8256], ["O", 0.2333, 0.5308, 0.8556], ["O", 0.6151, 0.1676, 0.6249], ["O", 0.1002, 0.2432, 0.8256], ["O", 0.1377, 0.9838, 0.7154], ["O", 0.1777, 0.8739, 0.7991], ["O", 0.7756, 0.2898, 0.4877], ["Zr", 0.067, 0.2005, 0.8945], ["Ti", 0.2814, 0.9581, 0.9027], ["Zr", 0.0956, 0.4409, 0.8189], ["O", 0.8822, 0.0143, 0.7293], ["O", 0.3713, 0.3489, 0.9834], ["O", 0.1368, 0.63, 0.6914], ["O", 0.2267, 0.9855, 0.5292], ["Ti", 0.1182, 0.4682, 0.6949], ["O", 0.444, 0.9517, 0.7605], ["Ti", 0.4183, 0.359, 0.5351], ["O", 0.5772, 0.3599, 0.5582], ["Zr", 0.0067, 0.3166, 0.6149], ["O", 0.2216, 0.0195, 0.9537], ["O", 0.9562, 0.4015, 0.684], ["O", 0.8816, 0.422, 0.8031], ["Ti", 0.2542, 0.128, 0.5589], ["O", 0.363, 0.6176, 0.6458], ["O", 0.2309, 0.7969, 0.8957], ["O", 0.8506, 0.7629, 0.5718], ["O", 0.2858, 0.2452, 0.5043], ["Ti", 0.7863, 0.6828, 0.9232], ["O", 0.1204, 0.6519, 0.9854], ["O", 0.5612, 0.4657, 0.7996], ["Ti", 0.8467, 0.8841, 0.5282], ["O", 0.2816, 0.7935, 0.7233], ["O", 0.6177, 0.62, 0.4595], ["O", 0.0458, 0.6242, 0.8183], ["Ti", 0.8347, 0.4271, 0.8603], ["O", 0.5088, 0.2362, 0.9357], ["O", 0.528, 0.5278, 0.7111], ["Ti", 0.3034, 0.2652, 0.7207], ["O", 0.7996, 0.5826, 0.8761], ["O", 0.1356, 0.1825, 0.5918], ["O", 0.374, 0.8728, 0.99], ["O", 0.3655, 0.5963, 0.7722], ["O", 0.7317, 0.3037, 0.7385], ["O", 0.4751, 0.9624, 0.4926], ["Ti", 0.0162, 0.1181, 0.7069], ["O", 0.9662, 0.78, 0.7473]]}, "definitions": "The barrier for holes is the channel's valence edge less the insulator's, and that for electrons is the insulator's conduction edge less the channel's. By our own rule, the glass's valence edge passes over one filled level for every 20 anions, which in oxides usually puts it 0.2 to 0.7 eV under the highest, and with nitrogen can put it further. Its conduction edge passes over up to as many empty levels that are spread over fewer than ten atoms.", "notes_on_the_results": {"why_null": "Most of this design's stacks have no gap, so charge can cross their interfaces and pin the line-up. The mean barriers are left null, as are those of each stack with no gap."}, "run_times": ["r²SCAN and HSE06 on the channel's crystal in our DFT code (8 atoms): 26 s on 16 vCPUs (Intel Xeon).", "melt, quench and vibrations of the glass with PET-MAD, 6 runs (102 atoms): 1,871 to 3,181 s each on 4 vCPUs (AMD EPYC).", "r²SCAN relaxation of the glass in our DFT code, 6 runs (102 atoms): 281 to 571 s each on 16 vCPUs (AMD EPYC, Intel Xeon).", "levels of the glass in our DFT code, once with HSE06 and twice with dielectric-dependent PBE0, 6 runs (102 atoms): 290 to 470 s each on 16 vCPUs (AMD EPYC, Intel Xeon).", "melt and quench of the insulator on the channel with PET-MAD, 10 runs (221 atoms): 672 to 1,486 s each on 16 vCPUs (AMD EPYC, Intel Xeon).", "r²SCAN relaxation of the stack in our DFT code, 10 runs (221 atoms): 139 to 474 s each on 16 vCPUs (AMD EPYC, Intel Xeon)."]}